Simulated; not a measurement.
{"formula": "Li3Ce3HfS8", "space_group": "R-3m", "property": "magnetic ground state among collinear orders", "method": {"name": "r²SCAN", "program": "dft", "known_error": "On compounds of Ce, Yb and the actinides in our tests, it told rightly whether a magnet has a net moment or is an antiferromagnet in 29 of 41, and gave moments to 30 of 43 that have no magnetic order. Its competing phases and elements may have used any of our builds. Put on one zero, their energies agreed within 0.13 meV per atom in nine of ten, but about one magnetic run in fifty ended in another state."}, "notes": ["The moments are spins alone, and a site's is that within a sphere whose radius is about 0.4 of its atom's shortest bond.", "The values with spin–orbit coupling rest on a further run, with no atom moved and the spins started along c. All the others leave it out. A small change in Ce's spin doesn't show that the coupling matters little.", "r²SCAN leaves the 4f electron of trivalent Ce at the Fermi level, which can make an insulator a metal. A partly filled 4f shell has several states in r²SCAN, and a calculation can end in one that is up to 0.1 eV per atom above the lowest.", "Beside the open 4f shell of trivalent Ce, Eu or Yb, the gap in r²SCAN usually opens at the 4f levels, and was 4 to 8 times too narrow in our tests on five oxides.", "The moment on Ce is the spin alone, without the orbital moment, which opposes the spin and is usually larger."], "caution": "Some of these results are doubtful; see the notes after them.", "structure": {"cell": {"a": 8.089, "c": 18.316}, "sites": [["Li", "9d", 0.5, 0, 0.5], ["Ce", "9e", 0.5, 0, 0], ["Hf", "3a", 0, 0, 0], ["S", "6c", 0, 0, 0.2478], ["S", "18h", 0.1506, 0.8494, 0.0804]], "relaxed_in": "r²SCAN", "starting_structure": "a calculated one from the Alexandria database"}, "values": {"magnetic_order": "antiferromagnetic", "kind_of_order_is_decided_in_this_method": false, "net_moment_μB_per_formula_unit": 0.0, "site_moments_μB": {"Ce": [0.99, -0.99]}, "with_spin_orbit": {"sizes_of_spin_moments_μB": {"Ce": 0.98}}, "without_it_on_the_same_k_points": {"sizes_of_spin_moments_μB": {"Ce": 0.99}}, "list_of_orders": [{"order": "the ground state's order (spins opposed in 2/3 of the Ce–Ce pairs at 4.04 Å, 2/3 at 6.54 Å and 1/3 at 7.01 Å)", "energy_meV_per_magnetic_atom": -60}, {"order": "spins opposed in 2/3 of the Ce–Ce pairs at 4.04 Å, 1/3 at 6.54 Å and 2/3 at 7.01 Å", "energy_meV_per_magnetic_atom": -60}, {"order": "spins opposed in 2/3 of the Ce–Ce pairs at 4.04 Å, 2/3 at 6.54 Å and 2/3 at 7.01 Å", "energy_meV_per_magnetic_atom": -60}, {"order": "spins opposed in 2/3 of the Ce–Ce pairs at 4.04 Å, 1/3 at 6.54 Å and 1/3 at 7.01 Å", "energy_meV_per_magnetic_atom": -41}, {"order": "parallel spins", "energy_meV_per_magnetic_atom": 0}]}, "ground_state": {"method": "r²SCAN", "program": "dft", "energy_above_hull_meV_per_atom": 47}, "notes_on_the_results": {"notes": ["By their coarse meshes of k-points, the list's energies can be several meV off.", "The magnetic order is undecided, since the lowest states are too close to rank with confidence. One of them has a net moment of 1.0 μB per formula unit, and the values are for another. Spins are opposed in 2/3 of the Ce–Ce pairs at 4.04 Å.", "This is the lowest state found from seven collinear starts. The list's distances and energies, per Ce, are from rougher runs with fewer k-points, on the structure relaxed from parallel spins. With the full k-points, and relaxed only where that promised a gain, this state lies 60 meV per Ce below parallel spins. Relaxing this order promised next to no gain, so its structure is the one to which the parallel start relaxed. The list leaves out further states, from +0.1 up.", "In our runs on such 4f spins, the parallel order and the best opposed one mostly lie within a few meV, so a difference this large probably comes from another filling of the 4f orbitals. So the order is in doubt."]}}